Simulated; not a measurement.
{"formula": "Na2Fe(SO4)2·2H2O", "space_group": "P2_1/c", "property": "orbital make-up of the electronic states", "method": {"name": "r²SCAN+U (U = 2.5 eV on Fe), with Löwdin's projections of the states", "program": "our DFT code", "known_error": "In our tests on eleven compounds of Cr to Ni, VASP's U, which acts on other orbitals than our DFT code's, gave the d states 1 to 9 points more of the valence edge, in one made the lowest empty state another band's, and moved the d states' centre up by up to 0.4 eV and the anion's p down by up to 0.6 in the five where those were compared, while another choice of orbitals often changes a share by 10 to 60% of itself."}, "notes": ["Our DFT code projects the states on free atoms' orbitals, made orthogonal by Löwdin's method, and our own script averages over energy, so counts and shares are approximate.", "A shell's centre is the mean energy of the middle 80% of its filled states, over all its element's atoms, and its marks are the means around their 10% and 90% points. Its count includes its share of the bonds, so a formally empty shell has one too.", "What a shell has below the lowest energy that is counted, as in the 2s bands of N, O and F, is left out, so its count can be short.", "Energies are from the valence-band top, and states are counted down to −12 eV. A shell may have gaps between its marks, so its centre is a mean and needn't be a level. Weight in a distant band can pull a mark far out, and the centre too.", "The U lowers the filled states of the shell that it acts on and raises the empty ones, so these figures depend on its size.", "The shares of the highest filled and the lowest empty state are means over any states that are degenerate with them. Those within 0.3 eV can differ, since a flatter band nearby can outweigh that state.", "The rest of the states lies in shells that aren't named, such as most elements' outer s, or in no orbital, as between the atoms. Most metals' empty p shells aren't projected on, so their neighbours' counts and shares take in part of that weight.", "The remaining notes are on the crystal's structure and ground state.", "In our tests on oxides, the gap in r²SCAN with a U missed measured ones by 0.5 eV on average, and was about as often too wide as too narrow.", "r²SCAN+U can choose the wrong magnetic order, or give one to a crystal that really has none."], "caution": "The crystal's structure or ground state is in some doubt; see the notes after the results.", "values": {"filled_shells": {"Fe 3d": {"electrons_per_atom": 6.2, "centre_eV": -3.12, "lower_mark_eV": -6.1, "upper_mark_eV": -0.2}, "H 1s": {"electrons_per_atom": 0.4, "centre_eV": -8.7, "lower_mark_eV": -9.9, "upper_mark_eV": -6.0}, "S 3p": {"electrons_per_atom": 1.2, "centre_eV": -7.62, "lower_mark_eV": -8.5, "upper_mark_eV": -5.2}, "O 2p": {"electrons_per_atom": 5.0, "centre_eV": -4.63, "lower_mark_eV": -8.6, "upper_mark_eV": -2.0}}, "shares_within_0.3_eV_of_the_valence_band_top_percent": {"Fe 3d": 94, "O 2p": 4, "the rest": 1}, "shares_within_0.3_eV_of_the_conduction_band_bottom_percent": {"Fe 3d": 95, "O 2p": 3, "the rest": 2}, "shares_of_the_highest_filled_state_percent": {"Fe 3d": 94, "O 2p": 4, "the rest": 1}, "shares_of_the_lowest_empty_state_percent": {"Fe 3d": 94, "O 2p": 3, "S 3p": 1, "the rest": 2}}, "structure": {"cell": {"a": 5.72, "b": 12.916, "c": 5.453, "beta": 105.96}, "sites": [["Na", "4e", 0.4243, 0.1175, 0.7464], ["Fe", "2a", 0, 0, 0], ["H", "4e", 0.0927, 0.2044, -0.0027], ["H", "4e", 0.3172, 0.1533, 0.1885], ["S", "4e", 0.223, 0.6175, 0.0734], ["O", "4e", 0.013, 0.1696, 0.4894], ["O", "4e", 0.1886, 0.1402, 0.0299], ["O", "4e", 0.2318, 0.5397, 0.873], ["O", "4e", 0.2661, 0.5609, 0.3225], ["O", "4e", 0.4245, 0.6914, 0.0909]], "relaxed_in": "r²SCAN+U (U = 2.5 eV on Fe)", "starting_structure": "a calculated one from the Materials Project"}, "ground_state": {"method": "r²SCAN+U", "program": "our DFT code", "energy_above_hull_meV_per_atom": 0, "magnetic_order": "antiferromagnetic"}, "notes_on_the_results": {"notes": ["The remaining notes are on the crystal's structure and ground state.", "The electrons with a U may settle in several states, and this is the lowest that a search found in this cell."]}, "run_times": {"this_property": ["Our DFT code, r²SCAN+U single point with density of states (76 atoms, 45 k-points, 300-point k-mesh for the density of states, spin-polarised): 19 min on 16 vCPUs (AMD EPYC)."]}}